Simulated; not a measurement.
{"property": "binding of a point defect to a dislocation", "host": "Si", "host_structure": "diamond-cubic", "dislocation": "Frank partial of interstitial type", "burgers_vector": "1/3⟨111⟩, 3.14 Å long", "line": "⟨110⟩", "fault_plane": "{111}", "form": "5/7 ring, with every atom fourfold (rings as seen along the line)", "defect": "Zn in place of Si", "series": ["Substitutes for Si, and its vacancy, at the Frank partial of interstitial type in Si, by defect", "Zn in place of Si at the dislocations of Si, by dislocation", "Substitutional Zn at the Frank partial of interstitial type in diamond-cubic elements, by host"], "definition": "The defect's energy in the perfect crystal less that at its best place found at the core, each over the same cell without it, so that a positive value means attraction. The defect is defined by the atoms added and removed, and may take any shape. The main value has the Fermi level at the middle of each method's own gap, and on each side the charge that HSE06 makes stable there, among those found. The cores' own bands keep their filling.", "cell": "A periodic cell of 624 atoms, 15.4 Å long along the line, has two straight dislocations of opposite sign, joined by a ribbon of extrinsic stacking fault. Each lies 19 Å from the nearest other, and the cell was strained to cancel its mean stress, except along the line. One dislocation takes the defect.", "method": "Plane-wave PAW DFT in our DFT code, at 0 K, with no vibrations or spin–orbit coupling. Every run has a cutoff of 330 eV (the middle of its fade, and below the program's default for many elements) and Gaussian smearing of 0.01 eV. r²SCAN relaxed the structures, at its own lattice. The values in HSE06 and a dielectric-dependent r²SCAN hybrid (8.5% exact exchange, which is 1/ε∞ in r²SCAN) are single points on those. Each supercell's energy follows our DFT code's search for lower electronic states, magnetic ones included. The reference is a perfect supercell of 576 atoms with the same length along the line. Forces are under 0.02 eV/Å, at the k-point (¼, ¼, ¼). Charged cells have Kumagai and Oba's correction, with r²SCAN's static permittivity (a mean of 11.7), and the two cells are aligned by the potential at the atoms farthest from the cores. A charge counts only where our own test finds its carriers bound to the defect, and not spread through the cell or along a core. A carrier that only a hybrid's own relaxation would trap is missed.", "search": "At the core the learned potential PET-MAD made 66 relaxations, from unlike sites and from random leaps. At each charge of the main search another learned potential relaxed 46 starts. DFT relaxed 9 structures: the lowest of those and some sites picked for their strain or bonding, and at other charges its own lowest and some with a bond opened. The perfect crystal was searched likewise, with 9 in DFT.", "known_errors": "This kind of calculation missed its small check against measurements. In Si, r²SCAN binds neutral O 44% and neutral B 90% more strongly than measured, and neutral Au 53% more weakly, though measurements average over sites. A weaker check of sites, mostly against images of nitride alloys, passed with 9 of 10: in eight cases in GaN, AlN and diamond (four from one experiment) r²SCAN puts the solute on the observed side of the core, as its size alone would, and in GaN it picks the dislocation that gathers more Al, but not the one that gathers more Mg. Binding energies in other hosts, and the charge levels, are unchecked. In 15 repeats, a cell with 1.8 times the atoms changed r²SCAN's binding by 0.025 eV (3%) on average, and by up to 0.08 eV (20%) for a charged dopant in GaAs. In 5, a longer line changed it by 0.016 eV (1%) on average. In 29 random cases, two searches from different seeds, one twice as wide and neither with exchanges of atoms, gave main values within 0.05 eV in 25. For a vacancy and an interstitial in SiC they differed by 0.6 and 0.7 eV (19 and 66%). In 6 cases the energy at some charge differed by over 0.1 eV, so the other charges and the levels are less sure. On 67 bindings in 14 semiconductors, r²SCAN in VASP differed by 0.024 eV (2%) on average, and at most by 0.18 eV (43%), for Cu in InP. That leaves out five in which VASP ended in another spin state, and those in which it gave no value. In 58 tests of r²SCAN, PBEsol and RPBE on small cells, these settings gave forces within 0.5% of those at 600 eV with the default cores.", "charge": {"at_the_core": 0, "in_the_perfect_crystal": -1}, "binding_energy_eV": {"r²SCAN": 1.87, "HSE06": 2.13, "dielectric-dependent r²SCAN hybrid": 1.97}, "agreement": "All find attraction. They span 0.26 eV, or 13% of their mean size.", "by_charge": {"+2": {"r²SCAN at the core": "leaves holes in a band", "r²SCAN in the perfect crystal": "4 Si at 2.35–2.40 Å, 0.0 μB, and metastable, as freeing carriers to a band gains 0.10 eV"}, "+1": {"r²SCAN at the core": "not calculated", "r²SCAN in the perfect crystal": "4 Si at 2.36–2.42 Å, 1.0 μB"}, "0": {"r²SCAN at the core": "4 Si at 2.39–2.63 Å, 0.0 μB", "r²SCAN in the perfect crystal": "4 Si at 2.36–2.39 Å, 0.0 μB", "binding_eV": {"r²SCAN": 2.09, "HSE06": 2.48}}, "−1": {"r²SCAN at the core": "not calculated", "r²SCAN in the perfect crystal": "4 Si at 2.34–2.45 Å, 1.0 μB"}, "−2": {"r²SCAN at the core": "leaves electrons in a band", "r²SCAN in the perfect crystal": "4 Si at 2.33–2.34 Å, 0.0 μB"}}, "charge_levels": {"about": "Transitions between the charges that count, in eV above the perfect crystal's valence edge, so with no shallow, hydrogen-like ones. HSE06 has only the charges that r²SCAN makes stable in or near its gap, at the core or in the crystal. The core's are given only within the window in which the clean core stays neutral, as judged by the clean array's bands and by opening a bond to trap two carriers.", "r²SCAN": {"crystal's_gap": 0.77, "in_the_perfect_crystal": {"+1/0": 0.01, "0/−1": 0.16, "−1/−2": 0.45}, "window": [0.16, 0.42], "at_the_core": "none found", "binding_eV_with_the_Fermi_level_at_the_window's_ends": [2.09, 1.83]}, "HSE06": {"crystal's_gap": 1.15, "in_the_perfect_crystal": {"+1/0": 0.04, "0/−1": 0.23, "−1/−2": 0.65}, "window": [0.19, 0.8], "at_the_core": "none found", "binding_eV_with_the_Fermi_level_at_the_window's_ends": [2.48, 1.76]}}, "by_place": {"about": "r²SCAN's binding at each unlike place that it relaxed, with the charge 0 there and in the perfect crystal. It leaves out 1 where the defect didn't hold that charge or the other dislocation changed, which may be lower.", "columns": ["x from the core's middle (Å)", "y", "the clean site's volume (% over the crystal's)", "nearest atoms", "binding (eV)"], "rows": [[-2.0, -1.3, 5.0, "4 Si at 2.39–2.63 Å", 2.09], [0.1, -0.4, -2.9, "5 Si at 2.36–2.90 Å", 1.62], [2.2, 1.0, -11.9, "6 Si at 2.36–2.71 Å", 0.37], [8.2, 10.2, 0.0, "4 Si at 2.33–2.42 Å", 0.2, "between the dislocations"]]}, "structures_in_r²SCAN": {"about": "Of the main states. Atoms are given in Å from the guest, with z along the line, and at the core y normal to {111}. The crystal's nearest neighbours are 2.36 Å apart. A Löwdin charge depends on its basis, and suits only a comparison of the two places.", "clean_core": {"period_ang": 3.85, "in_7.70_ang_of_line": {"rings_of_3_4_5_or_7_atoms": {"5": 4, "7": 6}, "atoms_without_their_four_usual_neighbours": {}}, "shortest_and_longest_bonds_ang": {"Si–Si": [2.26, 2.54]}, "least_and_greatest_bond_angle_deg": [86, 133]}, "at_the_core": {"ang_from_the_core's_middle": 2.4, "side": "away from the extra half-plane (stretched)", "clean_site's_Voronoi_volume_percent_over_the_crystal's": 5.0, "clean_site's_neighbours": {"Si": 4}, "electron's_potential_energy_at_the_clean_site_over_the_far_atoms'_eV": -0.25, "nearest_atoms": "4 Si at 2.39–2.63 Å", "ang_off_its_site": 0.4, "host_atoms_that_moved_over_0.3_bonds": 0, "Lowdin_charge_e": 1.14, "moment_added_to_the_cell_muB": 0.0, "atoms": ["Zn 0.00 0.00 0.00", "Si -1.07 1.23 -1.74", "Si 0.26 -2.40 0.00", "Si -0.54 1.27 2.23", "Si 1.91 0.99 1.51", "Si 2.45 2.13 -0.49", "Si 2.07 0.89 -2.54", "Si 0.04 0.13 -3.51", "Si -2.94 0.35 1.95", "Si -2.04 -2.99 -0.03", "Si -3.26 0.38 -1.89", "Si 3.63 -0.74 1.63", "Si 1.20 -3.37 1.94", "Si 1.21 -3.41 -1.93", "Si -3.12 -2.07 1.91", "Si -3.18 -2.05 -1.92"]}, "in_the_perfect_crystal": {"nearest_atoms": "4 Si at 2.34–2.45 Å", "ang_off_its_site": 0.08, "host_atoms_that_moved_over_0.3_bonds": 0, "Lowdin_charge_e": 1.25, "moment_added_to_the_cell_muB": 1.0, "guest's_Hirshfeld_moment_muB": 0.12, "charge_correction_eV": 0.07, "atoms": ["Zn 0.00 0.00 0.00", "Si 1.17 -0.82 1.84", "Si -2.18 -0.83 -0.11", "Si 0.07 2.34 -0.12", "Si 1.15 -0.79 -2.01", "Si -1.05 3.11 1.81", "Si -3.29 -0.04 1.82", "Si 0.06 -0.04 3.77", "Si 1.16 -3.16 1.90", "Si -2.22 -3.16 -0.06", "Si 3.37 -0.03 1.89", "Si -3.32 -0.03 -1.98", "Si 1.13 -3.14 -1.97", "Si 2.25 3.16 -0.07", "Si -1.07 3.15 -1.99", "Si 3.36 -0.01 -1.97", "Si 0.03 -0.01 -3.90"]}}, "run_times": ["r²SCAN relaxation of the host alone in the dipole's cell, with a search for lower electronic states, in our DFT code (624 atoms): 403 s on 32 vCPUs (AMD EPYC).", "a search of a defect's sites and shapes, with the learned potential PET-MAD, 2 runs (576 to 624 atoms): 184 to 295 s each on 16 vCPUs (AMD EPYC).", "r²SCAN relaxation of the defect in the dipole's cell, with a search for lower electronic states, in our DFT code, 9 runs (624 atoms): 32 to 142 s each on one H100.", "relaxations with a learned potential, and not DFT, 8 runs (576 to 624 atoms): 4 to 12 s each on one shared H100.", "HSE06 single point of the defect in the dipole's cell, with a search for lower electronic states, in our DFT code (624 atoms): 52 s on one H100.", "HSE06 single point of the host alone in the dipole's cell, with a search for lower electronic states, in our DFT code (624 atoms): 51 s on one H200.", "r²SCAN relaxation of carriers that the clean core traps, in the dipole's cell, with a search for lower electronic states, in our DFT code, 2 runs (624 atoms): 420 to 443 s each on 32 vCPUs (AMD EPYC).", "dielectric-dependent r²SCAN hybrid single point of the defect in the dipole's cell, with a search for lower electronic states, in our DFT code (624 atoms): 69 s on one H100.", "dielectric-dependent r²SCAN hybrid single point of the host alone in the dipole's cell, with a search for lower electronic states, in our DFT code (624 atoms): 70 s on one H100.", "r²SCAN relaxation of the host alone in the perfect supercell, with a search for lower electronic states, in our DFT code (576 atoms): 321 s on 32 vCPUs (AMD EPYC).", "r²SCAN relaxation of the defect in the perfect supercell, with a search for lower electronic states, in our DFT code, 9 runs (576 atoms): 27 to 103 s each on one H100.", "HSE06 single point of the defect in the perfect supercell, with a search for lower electronic states, in our DFT code, 5 runs (576 atoms): 48 to 642 s each on one H100.", "HSE06 single point of the host alone in the perfect supercell, with a search for lower electronic states, in our DFT code (576 atoms): 47 s on one H100.", "dielectric-dependent r²SCAN hybrid single point of the defect in the perfect supercell, with a search for lower electronic states, in our DFT code (576 atoms): 71 s on one H100.", "dielectric-dependent r²SCAN hybrid single point of the host alone in the perfect supercell, with a search for lower electronic states, in our DFT code (576 atoms): 56 s on one H200."]}